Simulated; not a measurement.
{"formula": "BeZnGe2As4", "space_group": "I-42m", "property": "surface energy and work function", "of": {"face": "(1 0 1)", "terminations": ["Ge, with As at 0.64 Å beneath it as cut", "As, with Zn at 0.73 Å beneath it as cut"]}, "method": {"name": "r²SCAN on a slab", "program": "dft", "known_error": "In our r²SCAN tests, work functions were 0.2 eV too low on average and up to 0.7 (37 faces of 16 crystals), and five elements' mean surface energies within 21% of measurement; compounds' are untested."}, "notes": ["The surface stress is rough: in our test on one face of a metal, it went from 0.8 to 1.9 N/m with the mesh and the thickness.", "The cut breaks 5.9 Ge–As (2.45 Å), 2.9 Be–As (2.25 Å) and 2.9 Zn–As (2.42 Å) bonds per nm², for the two new faces together.", "The slab's two sides differ, so its energy and stress are their means, and any pair of numbers is in the order of the terminations.", "The slab is bare and stoichiometric. A learned potential (PET-OMat) chose its cut and starting positions, from which r²SCAN relaxed it, with its middle held. A reconstruction may have been missed, and no other thickness was tried."], "caution": "Some of these results are doubtful; see the notes after them.", "structure": {"cell": {"a": 5.536, "c": 10.987}, "sites": [["Be", "2a", 0, 0, 0], ["Zn", "2b", 0, 0, 0.5], ["Ge", "4d", 0, 0.5, 0.25], ["As", "8i", 0.2367, 0.2367, 0.1157]], "relaxed_in": "r²SCAN", "starting_structure": "a calculated one from the Alexandria database", "slab": {"atoms": 24, "thickness_A": 14.8, "surface_cell": {"a": 5.54, "b": 6.75, "gamma": 114.2}}}, "values": {"mean_surface_energy_J_per_m2": 0.95, "work_function_eV": null, "mean_tensile_surface_stress_averaged_over_directions_N_per_m": 1.6, "outer_atoms_move_out_from_slab_middle_A": [{"Ge": -0.63}, {"As": -0.17}]}, "ground_state": {"method": "r²SCAN", "program": "dft", "energy_above_hull_meV_per_atom": 15, "magnetic_order": "none"}, "notes_on_the_results": {"notes": ["The crystal has next to no gap, but the slab has one of 0.54 eV, and its Fermi level is taken at the middle of that. So its levels are unreliable, and aren't given as values.", "Relaxing moves As atoms by up to 1.1 Å, so the values are of a face that has rearranged, and may no longer end as it was cut.", "Another cut of this face gives 1.02 J/m², as the mean of its two sides.", "Another cut of this face gives 1.07 J/m².", "The remaining notes are on the crystal's structure and ground state.", "In r²SCAN, a gap as narrow as this crystal's is often half the real one, or less."]}, "run_times": {"this_property": ["The learned potential PET-OMat, first guess at the structure, which DFT may not use (8 atoms): 7 s on 4 vCPUs (AMD EPYC).", "The learned potential PET-OMat, screening and relaxations of candidate slabs, 3 runs (at most 112 atoms): from 38 s (1 face) to 6.1 min (13 faces) on 16 vCPUs, summing to 8.4 min.", "r²SCAN relaxation in a fixed cell, 6 runs (cell with vacuum): from 44 s (48 atoms, 25 k-points, 6 steps) to 2.0 min (48 atoms, 21 k-points, 9 steps) on 16 vCPUs (AMD EPYC), summing to 8.1 min.", "r²SCAN single point, 7 runs: from 60 s (16 atoms, 700 k-points) to 2.5 min (48 atoms, 50 k-points, cell with vacuum) on 16 vCPUs (AMD EPYC), summing to 10 min.", "r²SCAN single point (8 atoms, 1,260 k-points): 2.2 min on 4 vCPUs (AMD EPYC).", "r²SCAN single point (8 atoms, 1,360 k-points): 4 s on one H100 GPU.", "r²SCAN single point (16 atoms, 588 k-points): 89 s on 4 vCPUs (AMD EPYC 9R45).", "r²SCAN single point with band energies, 5 runs (cell with vacuum): from 86 s (48 atoms, 49 k-points, bands at 16 k-points) to 2.8 min (48 atoms, 50 k-points, bands at 18 k-points) on 16 vCPUs (AMD EPYC), summing to 9.9 min.", "Together these used 10 vCPU-hours and 4 s of an H100.", "These runs were for 6 cuts of its faces together."]}}